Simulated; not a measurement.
{"material": "CdTe/In₀.₉₃₇₅Al₀.₀₆₂₅Sb on InSb(110)", "family": "junctions between semiconductors of different families", "design": {"substrate": "InSb", "face": "110", "first": "CdTe", "second": "In0.9375Al0.0625Sb"}, "junction": "CdTe/In₀.₉₃₇₅Al₀.₀₆₂₅Sb on InSb(110)", "substrate": "InSb", "face": "110", "method": "VASP. Each layer is strained to the substrate's lattice and relaxed in r²SCAN+rVV10. Its band edges are HSE06's, plus the shift that spin–orbit coupling gives the valence edge in r²SCAN. A superlattice of the two, relaxed in r²SCAN, lines them up. An alloy's conduction edge is the centre of its lowest unfolded valley. Its valence edge comes from the centre of its cell's three top levels, split again by the standard three-band formula, with its parents' calculated splitting under this strain and the cell's own strength of spin–orbit coupling.", "check_against_measurements": {"summary": "Against 14 measured junctions between families, the barrier for holes missed by 0.38 eV on average and by up to 0.75. Ten have germanium or its tin alloy as one side, six of them from one laboratory, and all ten steps came out too large in size. Only two join a III–V to a II–VI, and both came out about 0.2 eV too small. The other two, with silicon and copper chloride, came out 0.6 eV too small, and silicon-rich layers were left out of these rules after that was seen. Ten were measured on (001), where the offset depends on the interface's make-up, and all were calculated on (110). Barriers for electrons missed by 0.34 on average, their changes were no better than predicting none, and the gaps weren't scored.", "properties": {"barrier for holes": {"bar": "missed, with values 0.38 eV off on average against a bar of 0.34, though its error in a change is 0.17 where predicting no change has 0.49", "least_change_taken_as_resolved": "0.65 eV"}}, "failed": {"barrier for electrons": "an error in a change of 0.34 eV, against a bar of 0.17 and 0.33 for predicting no change"}}, "limits": "The atoms are at rest and the interfaces abrupt. Each layer is taken as coherent and uniform, whether or not it could be grown so. This method's gaps are mostly too small, by up to about 0.3 eV in cubic III–V compounds, 0.5 in cubic II–VI ones and 0.9 in ZnO, so it can close a narrow gap that is really open. Real interfaces between families mix and dope each other, which is left out. Against the centre of the top levels in cells of 256 atoms, in r²SCAN without spin–orbit coupling, an alloy's valence edge was mostly within 0.04 eV, but up to 0.12 too low in alloys of very unlike anions, whose highest, partly localised level lay up to 0.18 above it. The small cell also mixes the valleys, so the conduction edge can lie 0.3 eV above the cell's lowest level, and is then uncertain by about 0.1.", "definition": "A barrier is the step in energy that a carrier meets in passing from the first layer into the second, as the mean of the superlattice's two interfaces. For electrons it is the second layer's conduction edge less the first's, and for holes the first layer's valence edge less the second's.", "barriers_eV": {"HSE06": {"electrons": -0.419, "holes": -0.75}, "HSE06 with spin–orbit coupling": {"electrons": -0.419, "holes": -0.7}}, "alignment_as_calculated": "of type I, with both carriers in the second layer, though its smaller barrier is near enough to zero for the method's error to change the type", "first_layer": {"material": "CdTe", "cell": "four atoms", "unstrained_a_by_Vegards_law_A": 6.528, "mean_strain_in_plane_percent": -0.02, "strain_along_growth_axis_percent": 0.01, "mean_tensile_stress_in_plane_GPa": -0.0, "mean_bond_lengths_A": {"Cd–Te": 2.827}, "band_gap_eV": {"HSE06": 1.532, "HSE06 with spin–orbit coupling": 1.267}, "HSE06_valleys_above_conduction_edge_eV": {"Γ": [-0.0], "L": [1.07, 1.07, 1.07, 1.07], "X": [1.78, 1.78, 1.78], "Δ": [1.79, 1.79, 1.79]}, "r2SCAN_splitting_of_top_two_valence_bands_eV": 0.001, "structure_before_relaxing": {"cell_A": [[4.615, 0.0, 0.0], [0.0, 6.527, 0.0], [0.0, 0.0, 4.616]], "symbols": ["Cd", "Te", "Cd", "Te"], "positions_A": [[0.0, 0.0, 1.154], [0.0, 1.632, 3.462], [2.308, 3.264, 3.462], [2.308, 4.895, 1.154]]}, "structure_after_relaxing": {"cell_A": [[4.615, 0.0, 0.0], [0.0, 6.527, 0.0], [0.0, 0.0, 4.616]], "symbols": ["Cd", "Te", "Cd", "Te"], "positions_A": [[0.0, 0.0, 1.154], [0.0, 1.632, 3.462], [2.308, 3.264, 3.462], [2.308, 4.895, 1.154]]}}, "second_layer": {"material": "In0.9375Al0.0625Sb", "cell": "one special quasirandom structure of 32 atoms", "unstrained_a_by_Vegards_law_A": 6.504, "mean_strain_in_plane_percent": 0.35, "strain_along_growth_axis_percent": -0.31, "mean_tensile_stress_in_plane_GPa": 0.3, "mean_bond_lengths_A": {"Al–Sb": 2.702, "In–Sb": 2.828}, "band_gap_eV": {"HSE06": 0.362, "HSE06 with spin–orbit coupling": 0.147}, "HSE06_valleys_above_conduction_edge_eV": {"Γ": [0.0], "L": [0.66, 0.66, 0.72, 0.72], "Δ": [1.33, 1.33, 1.33], "X": [1.42, 1.42, 1.4]}, "splitting_of_top_two_valence_bands_from_its_parents_under_this_strain_eV": 0.028, "small_cells_own_highest_level_above_the_valence_edge_eV": 0.003, "structure_before_relaxing": {"cell_A": [[9.231, 0.0, 0.0], [0.0, 13.054, 0.0], [0.0, 0.0, 9.179]], "symbols": ["In", "Sb", "In", "Sb", "In", "Sb", "In", "Sb", "In", "Sb", "In", "Sb", "In", "Sb", "In", "Sb", "In", "Sb", "In", "Sb", "In", "Sb", "In", "Sb", "In", "Sb", "In", "Sb", "In", "Sb", "Al", "Sb"], "positions_A": [[0.0, 0.0, 1.147], [0.0, 1.632, 3.442], [2.308, 3.264, 3.442], [2.308, 4.895, 1.147], [0.0, 0.0, 5.737], [0.0, 1.632, 8.031], [2.308, 3.264, 8.031], [2.308, 4.895, 5.737], [0.0, 6.527, 1.147], [0.0, 8.159, 3.442], [2.308, 9.79, 3.442], [2.308, 11.422, 1.147], [0.0, 6.527, 5.737], [0.0, 8.159, 8.031], [2.308, 9.79, 8.031], [2.308, 11.422, 5.737], [4.615, 0.0, 1.147], [4.615, 1.632, 3.442], [6.923, 3.264, 3.442], [6.923, 4.895, 1.147], [4.615, 0.0, 5.737], [4.615, 1.632, 8.031], [6.923, 3.264, 8.031], [6.923, 4.895, 5.737], [4.615, 6.527, 1.147], [4.615, 8.159, 3.442], [6.923, 9.79, 3.442], [6.923, 11.422, 1.147], [4.615, 6.527, 5.737], [4.615, 8.159, 8.031], [6.923, 9.79, 8.031], [6.923, 11.422, 5.737]]}, "structure_after_relaxing": {"cell_A": [[9.231, 0.0, 0.0], [0.0, 13.054, 0.0], [0.0, 0.0, 9.169]], "symbols": ["In", "Sb", "In", "Sb", "In", "Sb", "In", "Sb", "In", "Sb", "In", "Sb", "In", "Sb", "In", "Sb", "In", "Sb", "In", "Sb", "In", "Sb", "In", "Sb", "In", "Sb", "In", "Sb", "In", "Sb", "Al", "Sb"], "positions_A": [[-0.019, -0.027, 1.133], [-0.009, 1.612, 3.438], [2.308, 3.261, 3.438], [2.308, 4.922, 1.136], [-0.019, -0.027, 5.744], [-0.0, 1.635, 8.023], [2.308, 3.264, 8.023], [2.308, 4.922, 5.74], [-0.014, 6.547, 1.126], [-0.0, 8.162, 3.438], [2.308, 9.787, 3.438], [2.308, 11.426, 1.146], [-0.014, 6.547, 5.751], [-0.089, 8.241, 8.023], [2.308, 9.783, 8.023], [2.308, 11.426, 5.731], [4.635, -0.027, 1.133], [4.624, 1.612, 3.438], [6.923, 3.255, 3.438], [6.923, 4.899, 1.146], [4.635, -0.027, 5.744], [4.616, 1.635, 8.023], [6.923, 3.26, 8.023], [6.923, 4.899, 5.731], [4.629, 6.547, 1.126], [4.615, 8.162, 3.438], [6.923, 9.79, 3.438], [6.923, 11.347, 1.058], [4.629, 6.547, 5.751], [4.704, 8.241, 8.023], [6.923, 9.788, 8.023], [6.923, 11.347, 5.819]]}}, "superlattice_before_relaxing": {"cell_A": [[9.231, 0.0, 0.0], [0.0, 13.054, 0.0], [0.0, 0.0, 36.804]], "symbols": ["Cd", "Te", "Cd", "Te", "Cd", "Te", "Cd", "Te", "Cd", "Te", "Cd", "Te", "Cd", "Te", "Cd", "Te", "Cd", "Te", "Cd", "Te", "Cd", "Te", "Cd", "Te", "Cd", "Te", "Cd", "Te", "Cd", "Te", "Cd", "Te", "Cd", "Te", "Cd", "Te", "Cd", "Te", "Cd", "Te", "Cd", "Te", "Cd", "Te", "Cd", "Te", "Cd", "Te", "Cd", "Te", "Cd", "Te", "Cd", "Te", "Cd", "Te", "Cd", "Te", "Cd", "Te", "Cd", "Te", "Cd", "Te", "In", "Sb", "In", "Sb", "In", "Sb", "In", "Sb", "In", "Sb", "In", "Sb", "In", "Sb", "In", "Sb", "In", "Sb", "In", "Sb", "In", "Sb", "In", "Sb", "In", "Sb", "In", "Sb", "In", "Sb", "Al", "Sb", "In", "Sb", "In", "Sb", "In", "Sb", "In", "Sb", "In", "Sb", "In", "Sb", "In", "Sb", "In", "Sb", "In", "Sb", "In", "Sb", "In", "Sb", "In", "Sb", "In", "Sb", "In", "Sb", "In", "Sb", "Al", "Sb"], "positions_A": [[0.0, 0.0, 1.154], [0.0, 1.632, 3.462], [2.308, 3.264, 3.462], [2.308, 4.895, 1.154], [0.0, 0.0, 5.771], [0.0, 1.632, 8.079], [2.308, 3.264, 8.079], [2.308, 4.895, 5.771], [0.0, 0.0, 10.387], [0.0, 1.632, 12.695], [2.308, 3.264, 12.695], [2.308, 4.895, 10.387], [0.0, 0.0, 15.003], [0.0, 1.632, 17.312], [2.308, 3.264, 17.312], [2.308, 4.895, 15.003], [0.0, 6.527, 1.154], [0.0, 8.159, 3.462], [2.308, 9.79, 3.462], [2.308, 11.422, 1.154], [0.0, 6.527, 5.771], [0.0, 8.159, 8.079], [2.308, 9.79, 8.079], [2.308, 11.422, 5.771], [0.0, 6.527, 10.387], [0.0, 8.159, 12.695], [2.308, 9.79, 12.695], [2.308, 11.422, 10.387], [0.0, 6.527, 15.003], [0.0, 8.159, 17.312], [2.308, 9.79, 17.312], [2.308, 11.422, 15.003], [4.615, 0.0, 1.154], [4.615, 1.632, 3.462], [6.923, 3.264, 3.462], [6.923, 4.895, 1.154], [4.615, 0.0, 5.771], [4.615, 1.632, 8.079], [6.923, 3.264, 8.079], [6.923, 4.895, 5.771], [4.615, 0.0, 10.387], [4.615, 1.632, 12.695], [6.923, 3.264, 12.695], [6.923, 4.895, 10.387], [4.615, 0.0, 15.003], [4.615, 1.632, 17.312], [6.923, 3.264, 17.312], [6.923, 4.895, 15.003], [4.615, 6.527, 1.154], [4.615, 8.159, 3.462], [6.923, 9.79, 3.462], [6.923, 11.422, 1.154], [4.615, 6.527, 5.771], [4.615, 8.159, 8.079], [6.923, 9.79, 8.079], [6.923, 11.422, 5.771], [4.615, 6.527, 10.387], [4.615, 8.159, 12.695], [6.923, 9.79, 12.695], [6.923, 11.422, 10.387], [4.615, 6.527, 15.003], [4.615, 8.159, 17.312], [6.923, 9.79, 17.312], [6.923, 11.422, 15.003], [9.211, 13.027, 19.598], [9.221, 1.612, 21.904], [2.308, 3.261, 21.904], [2.308, 4.922, 19.602], [9.211, 13.027, 24.21], [9.23, 1.635, 26.489], [2.308, 3.264, 26.489], [2.308, 4.922, 24.206], [9.217, 6.547, 19.592], [9.231, 8.162, 21.904], [2.308, 9.787, 21.904], [2.308, 11.426, 19.612], [9.217, 6.547, 24.216], [9.142, 8.241, 26.489], [2.308, 9.783, 26.489], [2.308, 11.426, 24.197], [4.635, 13.027, 19.598], [4.624, 1.612, 21.904], [6.923, 3.255, 21.904], [6.923, 4.899, 19.612], [4.635, 13.027, 24.21], [4.616, 1.635, 26.489], [6.923, 3.26, 26.489], [6.923, 4.899, 24.197], [4.629, 6.547, 19.592], [4.615, 8.162, 21.904], [6.923, 9.79, 21.904], [6.923, 11.347, 19.524], [4.629, 6.547, 24.216], [4.704, 8.241, 26.489], [6.923, 9.788, 26.489], [6.923, 11.347, 24.284], [9.211, 13.027, 28.767], [9.221, 1.612, 31.073], [2.308, 3.261, 31.073], [2.308, 4.922, 28.771], [9.211, 13.027, 33.379], [9.23, 1.635, 35.658], [2.308, 3.264, 35.658], [2.308, 4.922, 33.375], [9.217, 6.547, 28.761], [9.231, 8.162, 31.073], [2.308, 9.787, 31.073], [2.308, 11.426, 28.781], [9.217, 6.547, 33.385], [9.142, 8.241, 35.658], [2.308, 9.783, 35.658], [2.308, 11.426, 33.366], [4.635, 13.027, 28.767], [4.624, 1.612, 31.073], [6.923, 3.255, 31.073], [6.923, 4.899, 28.781], [4.635, 13.027, 33.379], [4.616, 1.635, 35.658], [6.923, 3.26, 35.658], [6.923, 4.899, 33.366], [4.629, 6.547, 28.761], [4.615, 8.162, 31.073], [6.923, 9.79, 31.073], [6.923, 11.347, 28.693], [4.629, 6.547, 33.385], [4.704, 8.241, 35.658], [6.923, 9.788, 35.658], [6.923, 11.347, 33.454]]}, "superlattice_after_relaxing": {"cell_A": [[9.231, 0.0, 0.0], [0.0, 13.054, 0.0], [0.0, 0.0, 36.804]], "symbols": ["Cd", "Te", "Cd", "Te", "Cd", "Te", "Cd", "Te", "Cd", "Te", "Cd", "Te", "Cd", "Te", "Cd", "Te", "Cd", "Te", "Cd", "Te", "Cd", "Te", "Cd", "Te", "Cd", "Te", "Cd", "Te", "Cd", "Te", "Cd", "Te", "Cd", "Te", "Cd", "Te", "Cd", "Te", "Cd", "Te", "Cd", "Te", "Cd", "Te", "Cd", "Te", "Cd", "Te", "Cd", "Te", "Cd", "Te", "Cd", "Te", "Cd", "Te", "Cd", "Te", "Cd", "Te", "Cd", "Te", "Cd", "Te", "In", "Sb", "In", "Sb", "In", "Sb", "In", "Sb", "In", "Sb", "In", "Sb", "In", "Sb", "In", "Sb", "In", "Sb", "In", "Sb", "In", "Sb", "In", "Sb", "In", "Sb", "In", "Sb", "In", "Sb", "Al", "Sb", "In", "Sb", "In", "Sb", "In", "Sb", "In", "Sb", "In", "Sb", "In", "Sb", "In", "Sb", "In", "Sb", "In", "Sb", "In", "Sb", "In", "Sb", "In", "Sb", "In", "Sb", "In", "Sb", "In", "Sb", "Al", "Sb"], "positions_A": [[-0.006, -0.04, 1.078], [-0.002, 1.522, 3.448], [2.308, 3.163, 3.417], [2.308, 4.89, 1.147], [-0.001, -0.086, 5.77], [-0.001, 1.541, 8.076], [2.308, 3.173, 8.056], [2.308, 4.79, 5.736], [-0.002, -0.091, 10.385], [-0.0, 1.536, 12.696], [2.308, 3.17, 12.672], [2.308, 4.805, 10.365], [-0.002, -0.114, 14.995], [-0.001, 1.566, 17.29], [2.308, 3.242, 17.366], [2.308, 4.79, 14.986], [-0.019, 6.557, 1.058], [0.002, 8.056, 3.471], [2.308, 9.68, 3.475], [2.307, 11.354, 1.18], [0.002, 6.426, 5.776], [-0.001, 8.069, 8.072], [2.308, 9.701, 8.064], [2.308, 11.337, 5.762], [-0.0, 6.44, 10.384], [-0.0, 8.065, 12.696], [2.308, 9.696, 12.671], [2.308, 11.332, 10.371], [0.0, 6.419, 14.996], [-0.001, 8.095, 17.295], [2.308, 9.77, 17.359], [2.308, 11.317, 14.98], [4.621, -0.04, 1.078], [4.617, 1.522, 3.448], [6.923, 3.153, 3.452], [6.923, 4.852, 1.174], [4.616, -0.086, 5.77], [4.617, 1.541, 8.076], [6.923, 3.174, 8.064], [6.923, 4.797, 5.752], [4.617, -0.091, 10.384], [4.616, 1.536, 12.696], [6.923, 3.169, 12.67], [6.923, 4.806, 10.37], [4.618, -0.114, 14.995], [4.617, 1.566, 17.29], [6.923, 3.243, 17.356], [6.923, 4.792, 14.98], [4.634, 6.557, 1.058], [4.613, 8.056, 3.471], [6.923, 9.673, 3.418], [6.923, 11.289, 1.047], [4.614, 6.426, 5.776], [4.616, 8.069, 8.073], [6.923, 9.707, 8.035], [6.923, 11.332, 5.714], [4.616, 6.44, 10.384], [4.616, 8.065, 12.696], [6.923, 9.7, 12.672], [6.923, 11.326, 10.358], [4.616, 6.419, 14.996], [4.616, 8.095, 17.295], [6.923, 9.777, 17.392], [6.923, 11.31, 14.996], [9.234, 13.063, 19.699], [9.227, 1.731, 21.93], [2.308, 3.375, 21.947], [2.308, 4.913, 19.588], [9.211, 13.117, 24.216], [9.231, 1.73, 26.493], [2.307, 3.361, 26.508], [2.307, 5.036, 24.238], [9.233, 6.518, 19.692], [9.231, 8.267, 21.899], [2.308, 9.898, 21.893], [2.308, 11.464, 19.563], [9.213, 6.654, 24.217], [9.142, 8.339, 26.496], [2.307, 9.88, 26.503], [2.307, 11.514, 24.204], [4.612, 13.063, 19.699], [4.619, 1.731, 21.93], [6.923, 3.37, 21.904], [6.923, 4.926, 19.566], [4.634, 13.117, 24.216], [4.614, 1.73, 26.493], [6.923, 3.355, 26.499], [6.923, 4.999, 24.207], [4.613, 6.518, 19.692], [4.615, 8.267, 21.899], [6.923, 9.898, 21.946], [6.923, 11.466, 19.609], [4.633, 6.654, 24.217], [4.704, 8.339, 26.496], [6.923, 9.885, 26.525], [6.923, 11.439, 24.326], [9.212, 13.123, 28.773], [9.223, 1.707, 31.078], [2.307, 3.356, 31.093], [2.307, 5.017, 28.791], [9.208, 13.137, 33.393], [9.231, 1.678, 35.704], [2.308, 3.277, 35.583], [2.308, 5.033, 33.386], [9.217, 6.641, 28.764], [9.231, 8.255, 31.075], [2.307, 9.884, 31.095], [2.307, 11.52, 28.797], [9.215, 6.657, 33.397], [9.129, 8.294, 35.687], [2.307, 9.781, 35.584], [2.308, 11.536, 33.383], [4.633, 13.122, 28.773], [4.623, 1.706, 31.078], [6.923, 3.349, 31.091], [6.923, 4.992, 28.795], [4.637, 13.137, 33.393], [4.615, 1.678, 35.704], [6.923, 3.271, 35.593], [6.923, 5.004, 33.378], [4.629, 6.641, 28.764], [4.614, 8.255, 31.075], [6.923, 9.881, 31.094], [6.923, 11.445, 28.722], [4.631, 6.657, 33.397], [4.716, 8.294, 35.687], [6.923, 9.829, 35.603], [6.923, 11.454, 33.458]]}, "run_times": ["r²SCAN+rVV10 relaxation of a strained layer in VASP, 2 runs (4 to 32 atoms): 97 to 1,849 s each on 16 vCPUs (Intel Xeon).", "r²SCAN and HSE06 levels of a strained layer in VASP, 2 runs (4 to 32 atoms): 180 to 2,553 s each on 16 vCPUs (AMD EPYC, Intel Xeon).", "r²SCAN levels of a strained layer, without and with spin–orbit coupling, in VASP, 2 runs (4 to 32 atoms): 103 to 1,236 s each on 16 vCPUs (AMD EPYC).", "r²SCAN relaxation of the superlattice in VASP (128 atoms): 4,051 s on 60 vCPUs (AMD EPYC)."]}